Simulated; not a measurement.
{"material": "amorphous Si₅₅B₄₀Al₅ oxide", "family": "silicate glasses and oxynitrides", "design": {"base": "Si", "second": "Al", "second_percent": 5, "third": "B", "third_percent": 40, "fourth": null, "fourth_percent": 0, "nitrogen": 0}, "nominal_atomic_percent": {"Al": 1.8, "B": 14.41, "O": 63.96, "Si": 19.82}, "method": "One cell of this glass, which learned potentials quenched from the melt and DFT then relaxed. One cell's values scatter about the glass's. Springs kept the hot anions from pairing. So fast a quench leaves more disorder than a real glass has, and the composition may really crystallise or unmix. VASP then calculated the cells in r²SCAN+rVV10 at one k-point, without spin. A cell counts as relaxed if no force is over 0.15 eV/Å. A learned potential proposes how the ions follow a strain or a field, and directions in which it slides are pinned. That can leave one cell's modulus a fifth too high. The moduli are Voigt's averages, an upper bound. Neighbours are counted within 1.32 times the cation's usual distance to its three nearest anions, and their means are over the cations. The mean bond length averages each kind of bond's median. The formation energy is from the elements' crystals and molecules, whose runs had their own cutoff and k-meshes, with no correction. The electrons' responses are plain r²SCAN's. The spectrum is of independent electrons on a finer mesh, with the empty bands raised by HSE06's shift. Tauc's line is fitted where α is 30,000 to 200,000 per cm, and no gap is given where it ends well below the cells' lowest transitions. The index is at 633 nm, from ε∞ in a finite field, with that spectrum's dispersion.", "check_against_measurements": {"summary": "Against measurements on dense films and bulk glasses of oxides and oxynitrides, this method's mean error, and its root-mean-square error in a change, were: density 1% low and 5% (45 cases); Young's modulus 18% low and 21% (29 cases); index 1% high and 3% (34 cases); dielectric constant κ 3% low and 37% (76 cases); Tauc gap 13% low and 23% (31 cases, and 1 with no value). Over amorphous materials of all sorts, they were 1% high and 2% for 50 bond lengths, and 1% high and 13% for 53 coordination numbers. No formation energy or thermal conductivity was compared.", "properties": {"density": {"bar": "met", "least_change_taken_as_resolved": "12%"}, "Young's modulus": {"bar": "missed, with an error in a change of 21% (23% among films), against a bar of 11% and 64% for predicting no change", "least_change_taken_as_resolved": "26%"}, "refractive index": {"bar": "missed, with an error in a change of 4.1% among films, against a bar of 3.5% and 19% for predicting no change", "least_change_taken_as_resolved": "7%"}, "dielectric constant κ": {"bar": "missed, with an error in a change of 37% (45% among films), against a bar of 15% and 90% for predicting no change", "least_change_taken_as_resolved": "57%"}, "Tauc gap": {"bar": "missed, with an error in a change of 23%, against a bar of 9% and 39% for predicting no change", "least_change_taken_as_resolved": "26%"}, "mean bond length": {"bar": "missed, with an error in a change of 2.7% among films, against a bar of 2% and 22% for predicting no change", "least_change_taken_as_resolved": "4%"}, "mean coordination number": {"bar": "missed, with an error in a change of 13% (15% among films), against a bar of 10% and 69% for predicting no change", "least_change_taken_as_resolved": "17%"}}}, "atoms_in_the_cell": {"Al": 2, "B": 14, "O": 64, "Si": 20}, "density_g_per_cm3": 2.128, "youngs_modulus_gpa": 44.223, "mean_coordination": 3.611, "mean_bond_length_angstrom": 1.544, "formation_energy_ev_per_atom": -2.8, "static_dielectric_constant": 3.713, "refractive_index": 1.471, "tauc_gap_ev": 7.84, "bulk_modulus_gpa": 26.706, "shear_modulus_gpa": 18.065, "electronic_dielectric_constant": 2.141, "hse06_gap_between_levels_at_gamma_ev": 6.893, "failures": [], "structure_from_the_learned_potential": {"cubic_cell_side_angstrom": 11.195, "positions_angstrom": {"Al": [[8.944, 6.236, 11.169], [11.14, 2.381, 5.286]], "B": [[6.56, 2.898, 5.621], [10.856, 11.127, 0.319], [5.777, 1.929, 9.636], [6.761, 2.748, 3.318], [2.411, 3.816, 1.51], [3.056, 10.093, 9.432], [0.896, 7.279, 6.484], [0.893, 10.881, 5.589], [8.983, 8.123, 8.891], [9.142, 6.216, 5.233], [2.291, 5.242, 8.883], [5.903, 1.221, 7.263], [1.528, 5.058, 5.396], [0.085, 4.58, 10.258]], "O": [[6.088, 2.49, 6.826], [3.997, 10.504, 10.324], [3.299, 6.994, 2.291], [1.864, 4.991, 1.075], [9.852, 6.276, 4.075], [7.772, 9.859, 2.383], [2.721, 4.517, 7.817], [2.324, 10.935, 8.624], [1.007, 5.92, 6.272], [8.417, 2.334, 10.114], [7.976, 7.799, 7.988], [5.676, 8.222, 2.204], [2.003, 8.022, 6.767], [3.26, 2.018, 7.58], [3.114, 6.196, 9.359], [8.05, 7.02, 5.414], [6.293, 3.628, 2.392], [3.691, 3.759, 1.957], [1.443, 3.633, 5.753], [0.275, 6.833, 2.194], [5.4, 1.489, 10.874], [9.937, 2.742, 6.466], [6.009, 0.18, 6.388], [0.996, 2.264, 8.058], [1.649, 2.686, 1.397], [0.046, 10.503, 6.621], [1.589, 7.371, 11.154], [6.155, 3.24, 9.505], [0.925, 0.147, 0.823], [4.677, 5.407, 3.775], [2.15, 5.399, 4.247], [7.624, 3.738, 5.585], [1.05, 4.985, 9.403], [10.792, 5.578, 11.163], [9.059, 7.546, 10.082], [10.495, 2.712, 3.725], [3.977, 9.826, 6.102], [10.0, 10.227, 0.873], [3.416, 7.727, 4.702], [3.406, 0.736, 1.233], [7.93, 2.103, 3.147], [9.735, 2.209, 1.257], [5.736, 1.013, 8.607], [1.673, 9.908, 4.964], [6.303, 8.76, 6.124], [10.867, 7.829, 6.421], [10.8, 3.348, 10.303], [4.244, 7.752, 11.176], [8.863, 9.43, 6.148], [9.524, 5.318, 6.177], [8.321, 4.074, 8.145], [5.598, 10.642, 1.316], [10.466, 0.725, 10.457], [5.666, 10.187, 3.994], [5.366, 5.759, 1.278], [2.761, 8.781, 9.295], [0.96, 0.979, 5.264], [9.976, 8.759, 3.099], [8.903, 6.762, 1.614], [9.952, 9.06, 8.514], [9.747, 0.266, 3.121], [5.997, 2.508, 4.443], [2.322, 1.743, 10.267], [8.023, 4.901, 10.618]], "Si": [[5.024, 4.608, 2.367], [3.377, 6.402, 3.804], [10.271, 9.28, 6.939], [9.496, 1.86, 2.825], [2.11, 3.147, 7.228], [4.687, 7.221, 1.431], [8.867, 3.917, 6.637], [4.633, 0.223, 0.314], [2.934, 7.522, 10.266], [2.037, 1.317, 0.633], [9.82, 2.161, 10.846], [7.706, 3.719, 9.594], [0.889, 6.247, 0.862], [6.18, 9.737, 2.514], [9.369, 10.071, 2.378], [9.958, 7.174, 2.738], [2.76, 8.901, 5.621], [2.212, 1.335, 8.707], [5.507, 10.063, 5.615], [7.779, 8.238, 6.434]]}}, "structure_relaxed_by_dft": {"cubic_cell_side_angstrom": 11.18, "positions_angstrom": {"Al": [[8.945, 6.233, 11.166], [11.122, 2.379, 5.275]], "B": [[6.55, 2.89, 5.614], [10.844, 11.101, 0.313], [5.764, 1.936, 9.641], [6.75, 2.728, 3.304], [2.405, 3.819, 1.487], [3.064, 10.08, 9.417], [0.872, 7.269, 6.462], [0.89, 10.868, 5.568], [8.976, 8.119, 8.897], [9.142, 6.216, 5.236], [2.29, 5.235, 8.857], [5.878, 1.228, 7.263], [1.515, 5.05, 5.372], [0.083, 4.577, 10.236]], "O": [[6.067, 2.497, 6.823], [3.988, 10.502, 10.323], [3.298, 6.978, 2.281], [1.874, 4.994, 1.033], [9.868, 6.259, 4.085], [7.773, 9.84, 2.387], [2.704, 4.517, 7.776], [2.322, 10.921, 8.612], [0.981, 5.91, 6.238], [8.394, 2.329, 10.108], [7.977, 7.778, 7.983], [5.674, 8.207, 2.217], [1.984, 8.006, 6.759], [3.259, 2.012, 7.555], [3.122, 6.178, 9.343], [8.049, 7.028, 5.397], [6.287, 3.616, 2.381], [3.681, 3.759, 1.951], [1.429, 3.623, 5.732], [0.294, 6.828, 2.188], [5.411, 1.49, 10.883], [9.945, 2.745, 6.476], [5.991, 0.186, 6.388], [0.99, 2.261, 8.043], [1.634, 2.689, 1.387], [0.041, 10.495, 6.602], [1.595, 7.374, 11.123], [6.137, 3.25, 9.506], [0.929, 0.142, 0.812], [4.68, 5.397, 3.77], [2.143, 5.385, 4.224], [7.634, 3.709, 5.573], [1.051, 4.969, 9.379], [10.776, 5.587, 11.134], [9.039, 7.554, 10.097], [10.452, 2.726, 3.73], [3.958, 9.813, 6.098], [9.993, 10.197, 0.876], [3.404, 7.711, 4.695], [3.405, 0.748, 1.245], [7.906, 2.063, 3.128], [9.725, 2.195, 1.254], [5.71, 1.019, 8.609], [1.661, 9.884, 4.945], [6.277, 8.746, 6.152], [10.829, 7.828, 6.4], [10.778, 3.346, 10.294], [4.249, 7.747, 11.16], [8.83, 9.437, 6.15], [9.503, 5.322, 6.194], [8.306, 4.062, 8.141], [5.59, 10.624, 1.331], [10.445, 0.717, 10.439], [5.672, 10.166, 4.006], [5.366, 5.751, 1.27], [2.787, 8.766, 9.261], [0.96, 0.984, 5.242], [9.98, 8.743, 3.113], [8.901, 6.748, 1.63], [9.946, 9.055, 8.51], [9.751, 0.261, 3.121], [5.984, 2.504, 4.436], [2.329, 1.748, 10.252], [8.025, 4.902, 10.609]], "Si": [[5.018, 4.597, 2.357], [3.374, 6.387, 3.795], [10.246, 9.281, 6.931], [9.477, 1.851, 2.82], [2.103, 3.139, 7.2], [4.69, 7.214, 1.427], [8.861, 3.909, 6.64], [4.631, 0.226, 0.329], [2.948, 7.512, 10.239], [2.036, 1.317, 0.634], [9.804, 2.154, 10.828], [7.69, 3.72, 9.592], [0.896, 6.249, 0.846], [6.181, 9.721, 2.524], [9.371, 10.05, 2.382], [9.966, 7.157, 2.747], [2.747, 8.881, 5.615], [2.213, 1.336, 8.693], [5.492, 10.05, 5.626], [7.76, 8.228, 6.435]]}}, "run_times": ["melt and quench on the learned potential PET-MAD-S 1.6 (with VASP's single points, to correct its pressure), 6 runs (97 to 100 atoms): 3,500 to 5,204 s each on 4 vCPUs (AMD EPYC, Intel Xeon).", "r²SCAN+rVV10 relaxation in VASP, 6 runs (97 to 100 atoms): 251 to 906 s each on 16 vCPUs (AMD EPYC, Intel Xeon).", "r²SCAN response to a field in VASP, 4 runs (97 to 100 atoms): 924 to 1,768 s each on 16 vCPUs (AMD EPYC, Intel Xeon).", "r²SCAN+rVV10 force constants in VASP, 4 runs (97 to 100 atoms): 611 to 845 s each on 16 vCPUs (AMD EPYC).", "r²SCAN+rVV10 elastic constants in VASP, 5 runs (97 to 100 atoms): 792 to 1,253 s each on 16 vCPUs (AMD EPYC, Intel Xeon).", "HSE06 levels in VASP, 4 runs (97 to 100 atoms): 112 to 186 s each on 16 vCPUs (AMD EPYC, Intel Xeon).", "r²SCAN optical spectrum in VASP, 4 runs (97 to 100 atoms): 321 to 713 s each on 16 vCPUs (AMD EPYC, Intel Xeon).", "r²SCAN+rVV10 elastic constants in VASP, with no result: 872 s on 16 vCPUs (AMD EPYC).", "r²SCAN response to a field in VASP (again, by damped steps, as the Born charges had missed their sum rule) (100 atoms): 875 s on 16 vCPUs (Intel Xeon)."]}